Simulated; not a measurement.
{"formula": "HfV4Mo5", "space_group": "P4/mmm", "property": "optical response and colour of a metal", "method": {"name": "r²SCAN", "program": "dft", "known_error": "In our tests on 21 metals, its reflectance near 633 nm missed the measured one by 4 percentage points in the median, but by 19 to 28 in copper, TiN and AuAl₂, and in an earlier test by 38 in VN."}, "notes": ["The spectrum is that of independent particles, without local fields or spin–orbit coupling. The free electrons' damping isn't calculated, but taken as 0.1 eV. The transitions between bands are smeared by 0.1 eV, and their lifetimes, which would smooth peaks and dips, are left out.", "A reflectance is a flat surface's at normal incidence, and the colour is that of its mirror reflection in daylight. They and ε are means over polarisations. The film is free-standing and has that mean ε, and the sunlight is AM1.5G. The sphere is far smaller than the wavelength, and a value for a range is a mean over photon energy. The dip is the lowest clear local minimum from 390 to 750 nm, and its place is only rough.", "The lowest plasmon is taken as the first energy at which ε₁ rises through zero with an ε₂ under 2, or under 5 if that zero is sharp. The strongest peak of energy loss can lie far higher. Over 8 eV ε₁ often grazes zero, so the plasmon can be many eV wide, and another zero could have counted. Its energy hasn't been tested against measurement."], "values": {"unscreened_plasma_energy_of_free_electrons_eV": 6.34, "least_unscreened_plasma_energy_over_polarisations_eV": 4.82, "polarisation_of_plasmon_and_onset": "across c", "lowest_plasmon_eV": 10.97, "interband_onset_eV": null, "reflectance_percent": {"450 nm": 56, "550 nm": 60, "633 nm": 60, "650 nm": 60}, "permittivity_at_633_nm": {"ε1": -2.6, "ε2": 27}, "dip_in_reflectance": {"wavelength_nm": 430, "reflectance_percent": 54}, "interband_ε2": {"0.5 eV": 119, "0.75 eV": 48, "1 eV": 30, "1.25 eV": 31, "1.5 eV": 32, "2 eV": 26, "3 eV": 22, "5 eV": 13}, "plasmonic_quality_−ε1/ε2_at_633_nm": 0.1, "colour_CIELAB": {"L*": 82, "a*": -1, "b*": 3, "C*": 4}, "sunlight_absorbed_by_an_opaque_piece_percent": 33, "daylight_through_a_10_nm_film_percent": 16, "width_of_hyperbolic_range_eV": 0.0, "absorption_of_a_small_sphere_in_water_um2_per_um3": {"400 to 700 nm": 11, "700 to 1350 nm": 3.9}, "mean_interband_ε2_from_800_to_2500_nm": 44}, "structure": {"cell": {"a": 3.091, "c": 15.749}, "sites": [["Hf", "1a", 0, 0, 0], ["V", "2g", 0, 0, 0.2094], ["V", "2g", 0, 0, 0.4038], ["Mo", "1d", 0.5, 0.5, 0.5], ["Mo", "2h", 0.5, 0.5, 0.1168], ["Mo", "2h", 0.5, 0.5, 0.3076]], "relaxed_in": "r²SCAN", "starting_structure": "a calculated one from the Alexandria database"}, "ground_state": {"method": "r²SCAN", "program": "dft", "energy_above_hull_meV_per_atom": 75, "magnetic_order": "none"}, "notes_on_the_results": {"notes": ["The free electrons' plasma energy is 6.34 eV (7.0 across c and 4.8 along c). The plasmon is given for light polarised across c, where the crystal conducts best. That polarisation's ε₁ first rises through zero at 2.88 eV, but with an ε₂ of 21 that is too damped to count as a plasmon. The lowest zero that is sharp, or has little loss, is the plasmon at 10.97 eV.", "For light polarised across c, the ε₂ of the transitions between bands is already over 1 at 0.3 eV, the lowest energy that is looked at, so no onset is given. A clear window, in which it stays under 1 just above the plasmon, is looked for only where the plasmon lies under 5 eV.", "At 633 nm, depending on the polarisation, it reflects 59% across c and 62% along c, a contrast of 4 points by the unrounded values.", "The absorption of a small sphere of it in water has no strong, clear peak between 0.5 and 5 eV, but rises to 30 μm² per μm³ by 5 eV. The sphere's plasmon needs ε₁ near −3.5 and a small ε₂.", "From 3.17 eV to 3.38 eV, ε₁ is negative for one polarisation and positive for another, and that is the widest of several such stretches. But to count as hyperbolic it has to be larger in size than ε₂ in both, and no such range is 0.05 eV wide. Within that stretch it comes nearest at 3.25 eV, where ε is −0.68 + 23i across c and 0.64 + 24i along c."]}, "run_times": {"this_property": ["r²SCAN single point with independent-particle optics (10 atoms, 392 k-points, 174 bands, k·p interpolation between the k-points): 2.2 min on 4 vCPUs (Intel Xeon)."]}}